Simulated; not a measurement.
{"formula": "KAgCrBr6", "space_group": "P312", "property": "magnetic ground state among collinear orders", "method": {"name": "r²SCAN+U+rVV10 (U = 1 eV on Cr)", "program": "dft", "known_error": "On oxides and halides with a U in our tests, it told rightly whether a magnet has a net moment or is an antiferromagnet in 158 of 184, missed measured ordered moments by 0.3 μB on average, and gave an order to 10 of 11 that really have none. Its competing phases and elements may have used any of our builds. Put on one zero, their energies agreed within 0.13 meV per atom in nine of ten, but about one magnetic run in fifty ended in another state."}, "notes": ["The moments are spins alone, and a site's is that within a sphere whose radius is about 0.4 of its atom's shortest bond.", "The polarisation is averaged over about 0.1 eV."], "caution": "Some of these results are doubtful; see the notes after them.", "values": {"magnetic_order": "ferrimagnetic", "kind_of_order_is_decided_in_this_method": true, "net_moment_μB_per_formula_unit": 2.0, "magnetisation_T": 0.084, "site_moments_μB": {"Ag": -0.28, "Cr": 2.9, "Br": -0.12}, "spin_polarisation_at_fermi_level_percent": 100, "whole_band_gap_of_the_insulating_spin_eV": 3.32, "list_of_orders": [{"order": "parallel spins on Cr with Ag opposed", "energy_meV_per_magnetic_atom": 0}, {"order": "spins opposed in 1/4 of the Cr–Cr pairs at 6.85 Å", "energy_meV_per_magnetic_atom": 6.3}, {"order": "spins opposed in 1/8 of the Cr–Cr pairs at 6.85 Å", "energy_meV_per_magnetic_atom": 23}, {"order": "spins opposed in 3/4 of the Cr–Cr pairs at 6.85 Å", "energy_meV_per_magnetic_atom": 26}]}, "structure": {"cell": {"a": 6.847, "c": 6.838}, "sites": [["K", "1a", 0, 0, 0], ["Ag", "1d", "1/3", "2/3", 0.5], ["Cr", "1f", "2/3", "1/3", 0.5], ["Br", "6l", 0.3843, 0.0244, 0.7171]], "relaxed_in": "r²SCAN+U+rVV10 (U = 1 eV on Cr)", "starting_structure": "a calculated one from the Alexandria database"}, "ground_state": {"method": "r²SCAN+U+rVV10", "program": "dft", "energy_above_hull_meV_per_atom": 81}, "notes_on_the_results": {"notes": ["By their coarse meshes of k-points, the list's energies can be several meV off.", "This is the lowest state found from 14 collinear starts. The list's distances and energies, per Cr, are from rougher runs with fewer k-points, on the structure relaxed from parallel spins. With the full k-points, and relaxed only where that promised a gain, the best other state whose large spins aren't parallel lies 6.8 meV per Cr higher. The list leaves out further states, from +23 up.", "The electrons with a U may settle in several states, and this is the lowest that a search found in this cell. A run that starts from free atoms' orbitals, with high parallel spins, ends instead in another metallic state. That lies 2 meV per atom above the lowest state that a search of the orbitals finds, with both on a starting guess that a learned potential had relaxed and DFT hadn't.", "It is a half-metal, with its gap in the minority spin.", "The crystal comes out as a metal with its U, which suits insulators: a U favours moments, and an order of charges or orbitals that would open a gap can be missed."]}}